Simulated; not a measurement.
{"formula": "BiPO4", "space_group": "P2_1/m", "property": "point defect", "of": {"defect": "C on O's site", "site": ["O", "2e", 0.7639, 0.25, 0.324]}, "method": {"name": "r²SCAN supercell at one k-point, searched from several starting structures in PBEsol, corrected for its size, and set against HSE06's band edges", "program": "VASP 6.6.1, with our DFT code for the band edges and the permittivity, and pydefect 0.10.1 for the correction", "known_error": "Twenty-four acceptors' levels were 0.26 eV from measured ones on average, and mostly too deep; formation energies were 0.5 eV off for Schottky and Frenkel pairs, nearly all in halides, and a like calculation of neutral oxygen vacancies was 0.8 eV off."}, "notes": ["The band edges are HSE06's, by our DFT code, 5.3 eV apart. Aligned by the mean electrostatic potential, HSE06's valence-band top lies 0.56 eV below r²SCAN's, and its conduction-band bottom 0.22 eV above r²SCAN's, whose gap is 4.51 eV with the supercell's settings. These values leave out spin–orbit coupling, which narrows the ground state's gap by 0.65 eV. Unless it is said below, a deep level stays put while those edges move, so its depth changes by that edge's shift.", "The remaining notes are on the crystal's structure and ground state.", "With spin–orbit coupling a gap in r²SCAN is usually too narrow, so it needn't be nearer the real one than the gap without."], "caution": "Some of these results are doubtful; see the notes after them.", "structure": {"cell": {"a": 4.729, "b": 7.105, "c": 4.883, "beta": 96.7}, "sites": [["Bi", "2e", 0.1627, 0.25, 0.1398], ["P", "2e", 0.6933, 0.25, 0.6259], ["O", "2e", 0.3675, 0.25, 0.605], ["O", "2e", 0.7639, 0.25, 0.324], ["O", "4f", 0.1741, 0.5801, 0.2094]], "relaxed_in": "r²SCAN", "starting_structure": "a calculated one from the Materials Project"}, "values": {"stable_charges": null, "transition_levels": null, "formation_energy_with_fermi_level_at_valence_band_top_eV": null, "formation_energy_with_fermi_level_in_mid_gap_eV": null}, "ground_state": {"method": "r²SCAN", "program": "our DFT code", "energy_above_hull_meV_per_atom": 0, "magnetic_order": "none"}, "notes_on_the_results": {"notes": ["Charges from +4 to −2 were calculated, in a supercell of 48 atoms whose images lie 9.5 Å apart. There, at one mean-value k-point, away from Γ, VASP relaxed 27 defect structures with PBEsol, and then, with r²SCAN, the best at each charge that the defect held. A relaxation stops, often at its first step in the second functional, once it is predicted to gain under 4 meV more in the first or 8 meV in the second, and that gain is counted. One that runs out of steps may have up to 50 meV left. The size correction (after Kumagai and Oba) uses a static permittivity of 9 to 33 by axis. Of three sites it is on the one that is lowest at a charge of −2, by 0.24 and 0.37 eV in PBEsol. Its other charges were started only there, and on another site its levels may differ.", "The defect's levels aren't settled, since at a charge of +1 the whole cell rearranged. Started from the same rearrangement, the perfect supercell gains nothing that matters in PBEsol, so the rearrangement is the defect's own, and reaches too far for this cell.", "The study goes on without counting those runs of the defect, so none of the numbers below is settled. As the Fermi level rises through the gap, the defect's charge goes from +4 to −1, then −2. (+4/−1) lies 2.48 eV above the valence-band top and 2.81 eV below the conduction-band bottom. It takes more than one electron at once (negative U), and there the charge +3 lies 0.94 eV higher, +2 lies 0.32 eV higher, +1 lies 1.19 eV higher and 0 lies 0.27 eV higher. (−1/−2) lies 3.23 eV above the valence-band top and 2.06 eV below the conduction-band bottom.", "At a charge of −2, it has 1 P at 1.66 Å and 2 Bi at 2.17 to 2.25 Å, where O had 1 P at 1.55 Å and 1 Bi at 2.18 Å, and lies 0.3 Å off the site. At a charge of −1, with one unpaired electron and 70% of the atoms' spin on one C, it has 1 P at 1.72 Å and 2 Bi at 2.29 to 2.42 Å, where O had 1 P at 1.55 Å and 1 Bi at 2.18 Å, and lies 0.3 Å off the site. At a charge of +4, it has 1 O at 1.13 Å, where O had 1 P at 1.55 Å and 1 Bi at 2.18 Å (of which 1 Bi is now 4.68 Å away and 1 P is now 3.28 Å away), and lies 1.9 Å off the site, and one O atom has moved 2.6 Å towards the defect's site.", "Formation energy, not settled: 4.03 eV with the Fermi level in mid-gap (−5.73 eV at the valence-band top and −0.67 eV at the conduction-band bottom), under the conditions of growth that favour the defect most, with chemical potentials, counted from the elements at 0 K, of 0.00 eV for C and −3.09 eV for O, in equilibrium with elemental Bi, elemental C and solid Bi₂P₄O₁₃ from the Materials Project. Where the energy is below zero, the defect would form until it had moved the Fermi level.", "At a charge of 0 the defect can capture an electron from the conduction-band bottom, which frees 3.07 eV. Its luminescence isn't settled, since its levels aren't, so these numbers are only for information. The atoms then move, by 5.0 amu^½ Å in mass-weighted distance, and give 1.40 eV to phonons, so the emission peaks at 1.67 eV. Of that relaxation, 0.53 eV is the correction for the cell's size, mostly for the ions' polarisation beyond it. The motion and its forces are only those within the cell. By the forces that set off that motion, the phonons' mean energy is 55 meV, and so the Huang–Rhys factor is 26. That makes the band 0.65 eV wide at half its height in the cold, and 0.74 eV at 300 K. The two states' parabolas cross 0.50 eV up, which is the classical barrier to capture without light. Any error in HSE06's gap passes into these energies. This capture is at the level (0/−1), 2.21 eV above the valence-band top and 3.07 eV below the conduction-band bottom. That isn't among the levels above, since the state at a charge of 0 misses being stable by 0.27 eV where it comes nearest. In that state, with two unpaired electrons and 73% of the atoms' spin on one C, it has 1 P at 1.73 Å and 1 Bi at 2.25 Å, where O had 1 P at 1.55 Å and 1 Bi at 2.18 Å.", "At a charge of +1 and 0 at least one starting structure didn't settle, or rearranged the whole cell, and is left out.", "These further numbers aren't settled. Another state at a charge of +1 isn't counted, since the whole cell rearranged. If it is counted, then by r²SCAN's own states, at +4, +3, +2, +1, 0, −1 and −2, the uncounted state at a charge of +1 misses being stable by 0.85 eV.", "No charge more positive than +4 was calculated, though it may reach one, so a level may be missing, and the formation energy too high. Each charge's spin was chosen at a k-point that splits degenerate levels, and in PBEsol unless another came close there, so a higher one may be the true one. Only the nearest neighbours are listed, so longer bonds may be left out.", "The remaining notes are on the crystal's structure and ground state.", "The crystal's relaxation moved far from the starting structure.", "Without spin–orbit coupling, a wide gap in r²SCAN of an oxide of Bi is typically within about 10% of the measured edge of absorption."]}, "run_times": {"this_property": ["Our DFT code, r²SCAN single point (12 atoms, 60 k-points): 10 s on 4 vCPUs (Intel Xeon).", "Our DFT code, HSE06 single point with band energies (12 atoms, 45 k-points, bands at 8 k-points): 61 s on 16 vCPUs (AMD EPYC).", "Our DFT code, r²SCAN single point with band energies (12 atoms, 108 k-points, bands at 4 k-points): 9 s on 4 vCPUs (AMD EPYC).", "Our DFT code, r²SCAN DFPT Γ-point phonons, permittivity and Born charges with their ground state (12 atoms, 60 k-points, further k-points of its own for the field's response): 26 s on 16 vCPUs (AMD EPYC).", "pydefect, finite-size charge corrections, 31 runs: 2 to 3 s each on 4 vCPUs (AMD EPYC), summing to 70 s.", "Its runs, timed or not, include those on the perfect crystal, and any on an element, but not those behind its hull of competing phases."]}}